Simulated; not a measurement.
{"formula": "K3Na2I3Br2", "space_group": "I4/mmm", "property": "band gap", "method": {"name": "HSE06, without phonons or spin–orbit coupling, but for the values that name the coupling", "program": "dft"}, "notes": ["The change that spin–orbit coupling makes to the gap is from HSE06 made self-consistent with it."], "structure": {"cell": {"a": 5.074, "c": 30.818}, "sites": [["K", "2a", 0, 0, 0], ["K", "4e", 0, 0, 0.3898], ["Na", "4d", 0, 0.5, 0.25], ["I", "2b", 0, 0, 0.5], ["I", "4e", 0, 0, 0.1172], ["Br", "4e", 0, 0, 0.2865]], "relaxed_in": "r²SCAN+rVV10", "starting_structure": "a calculated one from the Alexandria database"}, "values": {"band_gap_eV": 4.46, "gap_type": "direct", "valence_top_at": "Γ", "conduction_bottom_at": "Γ", "least_direct_gap_eV": 4.46, "band_gap_with_spin_orbit_eV": 4.13, "least_direct_gap_with_spin_orbit_eV": 4.13}, "ground_state": {"method": "r²SCAN+rVV10", "program": "dft", "energy_above_hull_meV_per_atom": 81, "band_gap_eV": 3.98, "band_gap_with_spin_orbit_eV": 3.68, "magnetic_order": "none"}, "notes_on_the_results": {"on_the_method": {"known_error": "In our tests on ten ionic halides to which it gave 4 to 6 eV, HSE06 was 1.1 to 2.6 eV narrower than the measured band gap."}}, "run_times": {"this_property": ["HSE06 single point with band energies (10 atoms, 25 k-points, bands at 4 k-points): 26 s on 16 vCPUs (Intel Xeon).", "HSE06 single point (10 atoms, 25 k-points): 11 s on 16 vCPUs (Intel Xeon).", "HSE06+SOC single point (10 atoms, 25 k-points): 68 s on 16 vCPUs (Intel Xeon).", "Together these used 28 vCPU-minutes."]}}